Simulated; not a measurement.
{"formula": "Na3AuIn2", "space_group": "Fd-3m", "property": "phonon-limited electrical resistivity", "method": {"name": "Harmonic phonons and their coupling to the electrons by linear response in r²SCAN, without spin–orbit coupling, and then the Boltzmann equation, whose result our own script scales to the converged plasma energy", "program": "dft", "known_error": "In our tests it gave 0.35 to 1.6 times the measured resistivities of 37 compounds, and typically 0.85 times."}, "notes": ["The mesh of phonons stands for a supercell 14 Å wide. The electrons' smearing of 0.4 eV, with which the phonons were calculated, can hide a weak charge-density wave. For the sums over the Fermi surface, the phonons and their coupling were interpolated onto a much denser mesh.", "The wire is a square one along an edge of the cubic cell, whose walls scatter every electron diffusely. Wires in other directions may differ: in our two tests on cubic metals, they gave up to 7% more in NiAl, and about twice as much in ReO₃.", "In our tests on 20 superconductors, λ in r²SCAN was typically 1.5 times the value inferred from experiment."], "caution": "Some of these results are doubtful; see the notes after them.", "structure": {"origin_choice": 2, "cell": {"a": 13.513}, "sites": [["Na", "48f", 0.4198, 0.125, 0.125], ["Au", "16c", 0, 0, 0], ["In", "32e", 0.2083, 0.2083, 0.2083]], "relaxed_in": "r²SCAN", "starting_structure": "a measured one from the Crystallography Open Database"}, "values": {"resistivity_300K_microohm_cm": 76, "resistivity_rise_300K_percent_per_K": 0.34, "resistivity_77K_microohm_cm": 16, "resistivity_of_8nm_wire_along_best_of_three_axes_300K_microohm_cm": 120, "current_weighted_mean_free_path_300K_nm": 4.8, "drude_lifetime_300K_fs": 9.0, "electronic_thermal_conductivity_by_wiedemann_franz_300K_W_per_m_K": 9.7, "plasma_energy_eV": 2.7, "root_mean_square_fermi_speed_1e6_m_per_s": 0.39, "states_of_both_spins_at_fermi_level_per_eV_per_atom": 0.46, "electron_phonon_coupling_lambda": 0.5, "transport_electron_phonon_coupling": 0.49, "phonon_energy_below_which_half_of_the_transport_coupling_lies_meV": 9.2, "phonon_energy_below_which_half_of_the_resistivity_at_77K_lies_meV": 8.6}, "ground_state": {"method": "r²SCAN", "program": "dft", "energy_above_hull_meV_per_atom": 4, "magnetic_order": "none"}, "notes_on_the_results": {"notes": ["In μΩ cm, the resistivity is 1207 times the transport coupling, λ_tr, over the square of the plasma energy in eV, times 0.98 for how fully 300 K excites the phonons, and times 0.94 for the rest: the current favours the states that scatter least, and the bands change within kT of the Fermi level. The rise with temperature and the value at 77 K are by Ziman's formula, which at 77 K lay 10 to 80% above the full Boltzmann equation in our tests.", "The mean free path isn't scaled to the converged plasma energy, and its convergence with the mesh for the Fermi surface wasn't checked. With an eighth of the points on the mesh for the Fermi surface, the resistivity comes out within 1%, and the wire's differs by 1%. The full mesh's density of states is within 3% of the converged one. The phonons' own mesh wasn't refined. At q = (0.5, 0.5, 0.5) in the reciprocal axes of the cell that is given, where a distortion would double the primitive cell, the phonons are merely interpolated, so an instability there could be missed.", "The Fermi level lies on a narrow peak, where the density of states is 34% above its mean over about 0.2 eV either way. The smeared phonons don't feel that peak, and scattering would wash it out, so λ may be too high. Spin–orbit coupling is left out, which may matter with Au."]}, "run_times": {"this_property": ["r²SCAN single point (24 atoms, 16 k-points): 18 s on 4 vCPUs (Intel Xeon).", "r²SCAN single point (24 atoms, 6×6×6 k-mesh): 15 s on 16 vCPUs (Intel Xeon).", "r²SCAN relaxation (24 atoms, 4×4×4 k-mesh, 2 steps): 17 s on 16 vCPUs (Intel Xeon).", "r²SCAN DFPT electron–phonon coupling with its ground state, Boltzmann resistivity and Eliashberg equations (24 atoms, 32 k-points, 4-point q-mesh, 864-point fine k- and q-mesh): 1.8 h on 60 vCPUs (Intel Xeon).", "Together these used 107 vCPU-hours."]}}